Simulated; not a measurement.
{"formula": "LaAsS", "space_group": "I4/mmm", "property": "Bader charges", "method": {"name": "r²SCAN, with Bader's analysis of the density", "program": "our DFT code", "known_error": "In our tests on over 100 crystals, our DFT code's and VASP's mean charges of an element differed by 0.01 e in the median, and by about 0.3 e at most, in perchlorates, where our DFT code's match a calculation with all the electrons."}, "notes": ["A Bader charge is not an oxidation state: in a salt it's usually smaller, and in an alloy it also counts how the atoms share the space.", "Our own script averages the atoms' charges, and gives any maximum of the density on a bond between two like atoms of a non-metal or metalloid to those atoms.", "Electrons between the atoms, as in an electride, count as an atom's unless the density has a maximum there."], "caution": "The crystal's structure or ground state is in some doubt; see the notes after the results.", "structure": {"cell": {"a": 3.992, "c": 17.886}, "sites": [["La", "4e", 0, 0, 0.1458], ["As", "4c", 0, 0.5, 0], ["S", "4e", 0, 0, 0.3134]], "relaxed_in": "r²SCAN", "starting_structure": "a calculated one from the Alexandria database"}, "values": {"mean_charges_e": {"La": 1.82, "As": -0.53, "S": -1.28}, "mean_basin_volumes_Å3": {"La": 20.2, "As": 24.7, "S": 26.3}}, "ground_state": {"method": "r²SCAN", "program": "our DFT code", "energy_above_hull_meV_per_atom": 49, "magnetic_order": "none"}, "notes_on_the_results": {"notes": ["The remaining notes are on the crystal's structure and ground state.", "The crystal lies 49 meV per atom above another structure of this formula, in space group Pnma."]}, "run_times": {"this_property": ["Our DFT code, r²SCAN single point with Bader charges (6 atoms, 675 k-points): 25 s on 4 vCPUs (Intel Xeon)."]}}